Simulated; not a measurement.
{"formula": "Rh6Ge2Si", "space_group": "P-62m", "property": "electric field gradients and quadrupole couplings", "method": {"name": "r²SCAN", "program": "dft", "known_error": "In our tests on 74 crystals, 83 quadrupole couplings of various elements lay typically 10% from the measured ones, and within 25% four times in five, though small ones can be far off."}, "notes": ["The gradients are for atoms at rest. Vzz is the tensor's principal value of largest size. A coupling is the size of eQVzz/h, for the isotope's tabulated quadrupole moment Q (Stone, IAEA, INDC(NDS)-0833, 2021). A site's number counts its element's sites in the structure's order."], "caution": "Some of these results are doubtful; see the notes after them.", "values": {"sites": {"Rh1": {"Vzz_1e21_V_per_m2": 2.51, "asymmetry": 0.14}, "Rh2": {"Vzz_1e21_V_per_m2": -4.71, "asymmetry": 0.98}, "Ge": {"Vzz_1e21_V_per_m2": 7.34, "asymmetry": 0.0, "Vzz_axis": "along c", "isotope": "73Ge", "quadrupole_coupling_size_MHz": 34.8, "highest_NQR_line_MHz": 5.8}, "Si": {"Vzz_1e21_V_per_m2": -1.17, "asymmetry": 0.0}}}, "structure": {"cell": {"a": 6.255, "c": 3.725}, "sites": [["Rh", "3f", 0.2525, 0, 0], ["Rh", "3g", 0.6043, 0, 0.5], ["Ge", "2c", "1/3", "2/3", 0], ["Si", "1b", 0, 0, 0.5]], "relaxed_in": "r²SCAN", "starting_structure": "a calculated one from the Open Quantum Materials Database"}, "ground_state": {"method": "r²SCAN", "program": "dft", "energy_above_hull_meV_per_atom": 71, "magnetic_order": "none"}, "notes_on_the_results": {"notes": ["By Löwdin's projections, Ge's p orbital along the axis of Vzz holds 0.90 electrons, and the two across it 0.93 each on average. These counts move charge from anions to cations, so they compare only between sites with like neighbours, and to about 0.03 electron. In our tests an imbalance of under 0.2 electron followed the gradient poorly.", "At Rh1, Rh2 and Si, a coarser mesh of k-points may change the gradient by up to a quarter, or by 0.04 × 10²¹ V/m² where it is small.", "Where the asymmetry is near 1, Vzz's sign and axis say little."]}, "run_times": {"this_property": ["r²SCAN single point with electric field gradients (9 atoms, 3,718 k-points): 22 s on 16 vCPUs (AMD EPYC).", "r²SCAN single point with electric field gradients (9 atoms, 1,700 k-points): 37 s on 4 vCPUs (AMD EPYC).", "r²SCAN single point (9 atoms, 832 k-points): 33 s on 4 vCPUs (AMD EPYC).", "Together these used 11 vCPU-minutes."]}}